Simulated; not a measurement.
{"formula": "Y5Rh2Au2", "space_group": "Cmce", "property": "relaxed structure and formation energy", "method": {"name": "r²SCAN", "program": "our DFT code", "known_error": "On alloys and other crystals with few anions or none in our tests, it missed measured formation enthalpies by 0.05 eV per atom and volumes by 1.5% on average. Its competing phases and elements may have used any of our builds. Put on one zero, their energies agreed within 0.13 meV per atom in nine of ten, but about one magnetic run in fifty ended in another state."}, "notes": ["A learned potential took the relaxation's first steps, and DFT finished it. No distortion of lower symmetry was looked for, except any that an order of spins or orbitals brings, so the crystal may be unstable against one.", "The values with spin–orbit coupling rest on a further run, with no atom moved. All the others leave it out. In our tests on six compounds, our DFT code and VASP differed by 0.01 eV per atom on average in the coupling's effect on the formation energy.", "The hull is built from a list of measured and predicted phases of these elements, in the same method. Most of those were relaxed by a learned potential and then loosely by DFT, which in a few left the potential's cell as it was.", "In our tests the cohesive energies of 22 transition metals missed by 0.4 eV per atom on average, and a compound carries its elements' errors in proportion.", "The states at the Fermi level are averaged over about 0.1 eV.", "A label such as Y1 counts that element's sites, in the structure's order.", "The formation energy is relative to hcp Y (ferromagnetic in r²SCAN, unlike the real metal; the moments lower that metal by about 40 meV per Y atom), fcc Rh and fcc Au.", "Our list of phases has no other structure of this formula, so none was compared."], "structure": {"cell": {"a": 15.316, "b": 7.371, "c": 7.565}, "sites": [["Y", "4a", 0, 0, 0], ["Y", "16g", 0.1318, 0.1723, 0.3279], ["Rh", "8f", 0, 0.1287, 0.6305], ["Au", "8d", 0.2075, 0, 0]], "relaxed_in": "r²SCAN", "before_relaxation": {"source": "a calculated one from the Alexandria database", "space_group": "Cmce", "cell": {"a": 15.39, "b": 7.439, "c": 7.592}, "sites": [["Y", "4a", 0, 0, 0], ["Y", "16g", 0.1309, 0.1715, 0.329], ["Rh", "8f", 0, 0.1304, 0.632], ["Au", "8d", 0.2077, 0, 0]]}}, "values": {"formation_energy_eV_per_atom": -0.822, "energy_above_hull_meV_per_atom": 27, "cohesive_energy_eV_per_atom": 5.08, "band_gap_eV": 0.0, "states_at_fermi_level_per_eV_per_atom": 0.72, "unenhanced_sommerfeld_coefficient_mJ_per_K2_per_mol_of_atoms": 1.71, "density_g_per_cm3": 8.12, "volume_Å3_per_atom": 23.72, "magnetic_order": "none", "formation_energy_with_spin_orbit_eV_per_atom": -0.836, "band_gap_with_spin_orbit_eV": 0.0, "states_at_fermi_level_with_spin_orbit_per_eV_per_atom": 0.67, "dimensions_of_bonding": 3, "is_polar": false, "nearest_neighbours_Å": {"Rh–Rh": 2.74, "Y–Rh": 2.91, "Y–Au": 2.98}, "neighbours": {"Y1": "4 Rh (2 at 2.91 and 2 at 2.95 Å), 2 Au at 3.18 Å and 8 Y (4 at 3.41 and 4 at 3.44 Å)", "Y2": "3 Rh (1 at 2.91, 1 at 3.02 and 1 at 3.07 Å), 3 Au (1 at 2.98, 1 at 3.02 and 1 at 3.06 Å) and 3 Y (1 at 3.41, 1 at 3.44 and 1 at 3.64 Å)", "Rh": "1 Rh at 2.74 Å and 8 Y at 2.91 to 3.07 Å", "Au": "7 Y at 2.98 to 3.18 Å"}, "shortest_distances_of_other_pairs_Å": {"Au–Au": 3.91}, "lowest_mixture_of_other_formulas": [{"formula": "YAu", "space_group": "Cmcm", "share_of_atoms": 0.444, "formation_energy_eV_per_atom": -0.957, "structure_is_from": "the Materials Project"}, {"formula": "Y5Rh3", "space_group": "P4/ncc", "share_of_atoms": 0.444, "formation_energy_eV_per_atom": -0.737, "structure_is_by_analogy": true}, {"formula": "YRh", "space_group": "Pm-3m", "share_of_atoms": 0.111, "formation_energy_eV_per_atom": -0.874, "structure_is_from": "the Materials Project"}], "energy_above_that_mixture_meV_per_atom": 27}, "notes_on_the_results": {"notes": ["No lower state came from starting with parallel or opposed spins."]}, "run_times": {"relaxation_and_ground_state": ["The learned potential PET-MAD, first guess at the structure, which DFT may not use (18 atoms): 12 s on 4 vCPUs (AMD EPYC).", "Our DFT code, r²SCAN single point, 2 runs (18 atoms): 21 s (90 k-points, light settings) and 24 s (3×3×3 k-mesh, spin-polarised) on 4 vCPUs (AMD EPYC).", "Our DFT code, r²SCAN single point, 10 runs (18 atoms): from 13 s to 23 s (both of those: 90 k-points, spin-polarised, light settings) on 16 vCPUs (AMD EPYC), summing to 3.0 min.", "Our DFT code, r²SCAN relaxation (18 atoms, 90 k-points, 7 steps): 26 s on 16 vCPUs (AMD EPYC).", "Our DFT code, r²SCAN single point with band energies (18 atoms, 120 k-points, bands at 122 k-points): 26 s on 16 vCPUs (AMD EPYC).", "Our DFT code, r²SCAN single point with density of states (18 atoms, 48 k-points, 384-point k-mesh for the density of states): 15 s on 16 vCPUs (AMD EPYC).", "Our DFT code, r²SCAN+SOC single point with density of states (18 atoms, 48 k-points, 384-point k-mesh for the density of states): 71 s on 16 vCPUs (AMD EPYC).", "Together these used 89 vCPU-minutes."]}}